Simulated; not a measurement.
{"formula": "Li4CuCo5O12", "space_group": "C2", "property": "magnetic ground state among collinear orders", "method": {"name": "r²SCAN+U (U = 3 eV on Cu and 2.3 eV on Co)", "program": "dft", "known_error": "On oxides and halides with a U in our tests, it told rightly whether a magnet has a net moment or is an antiferromagnet in 158 of 184, missed measured ordered moments by 0.3 μB on average, and gave an order to 10 of 11 that really have none. Its competing phases and elements may have used any of our builds. Put on one zero, their energies agreed within 0.13 meV per atom in nine of ten, but about one magnetic run in fifty ended in another state."}, "notes": ["The moments are spins alone, and a site's is that within a sphere whose radius is about 0.4 of its atom's shortest bond.", "A label such as Co2 counts that element's sites, in the structure's order.", "In our tests on ten oxides and oxychlorides of divalent Cu, the gap in r²SCAN with a U missed measured ones by 0.4 eV on average, and was from 1.0 too narrow to 0.4 too wide.", "Where Cu is beyond divalent, the gap and the moments can be false: r²SCAN with a U gave both to LaCuO₃, whose films are paramagnetic metals (Wang et al., arXiv:2504.07369, 2025).", "With a U, an order of the d orbitals can distort a crystal far more than it really does."], "caution": "Some of these results are doubtful; see the notes after them.", "structure": {"cell": {"a": 4.864, "b": 8.377, "c": 9.821, "beta": 99.27}, "sites": [["Li", "4c", 0.0894, 0, 0.2556], ["Li", "4c", 0.0911, 0.3341, 0.2565], ["Cu", "2a", 0, 0.6734, 0], ["Co", "2a", 0, 0.0054, 0], ["Co", "2a", 0, 0.3407, 0], ["Co", "2b", 0, 0.1688, 0.5], ["Co", "2b", 0, 0.5031, 0.5], ["Co", "2b", 0, 0.8334, 0.5], ["O", "4c", 0.1168, 0.1757, 0.8942], ["O", "4c", 0.1375, 0.4948, 0.8934], ["O", "4c", 0.1387, 0.8458, 0.8928], ["O", "4c", 0.1952, 0.9967, 0.6023], ["O", "4c", 0.2008, 0.3379, 0.6022], ["O", "4c", 0.2044, 0.6705, 0.603]], "relaxed_in": "r²SCAN+U (U = 3 eV on Cu and 2.3 eV on Co)", "starting_structure": "a calculated one from the Alexandria database"}, "values": {"magnetic_order": "antiferromagnetic", "kind_of_order_is_decided_in_this_method": true, "net_moment_μB_per_formula_unit": 0.0, "site_moments_μB": {"Cu": [0.99, -0.99], "Co2": [0.97, -0.97], "Co5": [1.03, -1.03], "O1": [0.16, -0.16], "O3": [0.23, -0.23], "O2": [0.16, -0.16]}, "list_of_orders": [{"order": "the ground state's order (spins opposed in 2/3 of the Co2–Cu pairs at 2.80 Å and none of the Co5–Cu pairs at 5.10 Å)", "energy_meV_per_magnetic_atom": -1.6}, {"order": "spins opposed in 2/3 of the Co2–Cu pairs at 2.80 Å and half of the Co5–Cu pairs at 5.10 Å", "energy_meV_per_magnetic_atom": -1.4}, {"order": "spins opposed in 2/3 of the Co2–Cu pairs at 2.80 Å and all of the Co5–Cu pairs at 5.10 Å", "energy_meV_per_magnetic_atom": -1.3}, {"order": "parallel spins", "energy_meV_per_magnetic_atom": 0}, {"order": "spins opposed in all of the Co2–Cu pairs at 2.80 Å and none of the Co5–Cu pairs at 5.10 Å", "energy_meV_per_magnetic_atom": 3.8}]}, "ground_state": {"method": "r²SCAN+U", "program": "dft", "energy_above_hull_meV_per_atom": 69}, "notes_on_the_results": {"notes": ["By their coarse meshes of k-points, the list's energies can be several meV off.", "The crystal's relaxation began in space group C2/m with 22 atoms in the primitive cell, and didn't keep that symmetry.", "Spins are parallel out to 2.79 Å, and opposed in all of the Co2–Cu pairs at 2.81 Å. The spins form alternating (100) layers, 2.4 Å apart.", "This is the lowest state found from 27 collinear starts. The list's distances and energies, per magnetic atom, are from rougher runs with fewer k-points, on the structure relaxed from parallel spins. With the two compared states relaxed and with the full k-points, this state lies 5.3 meV per magnetic atom below parallel spins. The list leaves out further states, from −0.2 up. The atoms that count as magnetic here are all of the Cu and 2/5 of the Co.", "The electrons with a U may settle in several states, and this is the lowest that a search found in this cell. The orbitals with a U have less symmetry than the starting structure, and the atoms were free to follow. A run that starts from free atoms' orbitals, with high parallel spins, ends instead in a metal with moments of 2.9 μB. That lies 272 meV per atom above the lowest state that a search of the orbitals finds, with both on a starting guess that a learned potential had relaxed and DFT hadn't."]}}